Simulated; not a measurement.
{"formula": "SiS2", "space_group": "P2_1/c", "property": "vacancy", "of": {"defect": "Si vacancy", "charge": 0}, "method": {"name": "r²SCAN+rVV10 supercell, relaxed in a fixed cell", "program": "our DFT code", "known_error": "In 25 pure metals the vacancy's energy was 0.3 eV from the measured one on average and up to 1.1 eV off, and five vacancies other than O's in compounds with a gap were 0.2 to 1.1 eV too low; no alloy or metallic compound was checked, and of magnetic compounds only two oxides, whose O vacancies were 0.3 and 0.9 eV too high."}, "notes": ["It is in a supercell of 72 atoms that repeats every 12.3 Å.", "In the compound the chemical potential of Si is at most its element's, and wherever it is lower, the vacancy costs less by as much.", "Only the neutral defect was calculated, though in a crystal with a gap a charged one may cost less.", "The remaining notes are on the crystal's structure and ground state.", "The gap in r²SCAN+rVV10 is typically 20 to 30% too narrow, by our tests."], "caution": "Some of these results are doubtful; see the notes after them.", "values": {"formation_energy_with_its_atom_put_in_its_element_eV": 4.6, "element_as": "Si (space group Fd-3m)", "change_of_net_moment_muB": 0.0, "is_lower_by_another_search": true}, "structure": {"cell": {"a": 6.192, "b": 7.814, "c": 5.843, "beta": 103.78}, "sites": [["Si", "4e", 0.1223, 0.1352, 0.1171], ["S", "4e", 0.2286, 0.6065, 0.5115], ["S", "4e", 0.2521, 0.1412, 0.4903]], "relaxed_in": "r²SCAN+rVV10", "starting_structure": "a calculated one from the Materials Project"}, "ground_state": {"method": "r²SCAN+rVV10", "program": "our DFT code", "energy_above_hull_meV_per_atom": 0, "magnetic_order": "none"}, "notes_on_the_results": {"notes": ["With no atom moved, it would take 7.85 eV in a run without spin, and perhaps far less with spin.", "Relaxing moves the nearest atoms: 4 S by between 1.00 Å inwards and 0.31 Å outwards. That counts only the distance from the site, and the whole move is up to 1.94 Å. The distances that shorten by 0.4 Å or more, to under 3.6 Å, are 2 S–S from 3.61 to 2.07 Å, 1 S–Si from 4.30 to 3.02 Å, 1 S–Si from 3.97 to 3.26 Å, 1 S–Si from 3.97 to 3.53 Å and 1 S–S from 4.18 to 3.51 Å. One further Si atom moves by 0.7 Å.", "The crystal's gap in r²SCAN+rVV10 is 3.36 eV, and the vacancy leaves 2.0 electrons in it, about 0.8 eV above the valence band. Its empty levels lie down to about 0.2 eV under the conduction band, and further filled levels lie up to about 0.2 eV above the valence band.", "A learned potential (PET-OMat) gave DFT its first guess. It also pushed the atoms around this vacancy to look for other minima, and the lowest that it reached in that way led DFT to the form that counts. Such a search can miss a still lower one. Ten further starting structures for DFT had a new bond or two between the vacancy's anions, or one anion moved into the empty site. Those gave no clearly lower form. Also relaxed: the same site from its first guess, 0.25 eV higher (its largest move is S's 1.20 Å, its shortest new contact is S–S at 2.08 Å and its highest filled level lies about 0.5 eV above the valence band); the same site from the undistorted crystal, 0.40 eV higher (its largest move is S's 1.26 Å, its shortest new contact is S–S at 2.12 Å and its highest filled level lies about 0.7 eV above the valence band); the same site from a starting structure with an anion in the empty site, 0.65 eV higher (its largest move is S's 1.65 Å, its shortest new contact is S–S at 2.04 Å and its highest filled level lies about 1.0 eV above the valence band); the same site from a starting structure with an anion in the empty site, 0.82 eV higher.", "Our separate study of its charges, by VASP in the same functional, gave the neutral vacancy 4.29 eV against its element. So a lower form may have been missed here, though that study's supercell and single k-point may account for a few tenths of an eV."]}, "run_times": {"this_property": ["The learned potential PET-OMat, relaxations of a supercell with a vacancy (71 atoms, 1 defect position): 2.8 min on 16 vCPUs (AMD EPYC).", "Our DFT code, r²SCAN+rVV10 relaxation in a fixed cell, 13 runs (4 k-points): from 21 s (72 atoms, 5 steps) to 50 s (71 atoms, 14 steps) on 16 vCPUs (AMD EPYC), summing to 7.8 min.", "Our DFT code, r²SCAN+rVV10 single point, 25 runs (71 atoms): from 19 s (4 k-points, spin-polarised) to 38 s (12 k-points) on 16 vCPUs (AMD EPYC), summing to 10 min.", "Our DFT code, r²SCAN+rVV10 single point, 2 runs (12 atoms): 13 s (24 k-points) and 16 s (72 k-points) on 4 vCPUs.", "Our DFT code, r²SCAN+rVV10 single point, 2 runs (71 atoms, 4 k-points): 10 s and 52 s (spin-polarised) on 16 vCPUs.", "Our DFT code, r²SCAN+rVV10 single point (71 atoms, 4 k-points, spin-polarised): 4 s on one H100 GPU.", "Our DFT code, r²SCAN+rVV10 relaxation in a fixed cell (71 atoms, 4 k-points, 12 steps): 5 s on one H100 GPU.", "Together these used 5.8 vCPU-hours and 9 s of an H100.", "Its runs, timed or not, include those on the perfect crystal, but not any shared ones behind its element's energy."]}}